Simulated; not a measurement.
{"title": "PH₂* → PH* + H*, at the two atoms of one dimer (Ge–PH₂ and Sn–H) on Ge(001)-2×1", "sort": "decomposition of an adsorbed fragment", "process": "epitaxy on Ge from the vapour, or its doping, pretreatment or contamination", "equation": "PH₂* → PH* + H*", "surface": "Ge(001)-2×1: rows of dimers, eight to a cell. It is clean but for the reacting site. The site is the two atoms of one dimer (Ge and Sn), of which the first bears PH₂ and the second H. In the equation, * marks a group on the surface.", "series": [{"series": "decomposition of an adsorbed fragment, as the site's atoms change (reaction: PH₂* → PH* + H*; crystal: Ge; face: (001)-2×1; cover of the other sites: none; site: the two atoms of one dimer; other atom's group: H)", "what_changes": "the site's atoms", "here": "at the two atoms of one dimer (Ge–PH₂ and Sn–H)"}, {"series": "decomposition of an adsorbed fragment, as the reaction changes (crystal: Ge; face: (001)-2×1; cover of the other sites: none; site: the two atoms of one dimer; site's atoms: Ge and Sn; other atom's group: H)", "what_changes": "the reaction", "here": "PH₂* → PH* + H*, at the two atoms of one dimer (Ge–PH₂ and Sn–H)"}], "method": {"slab": "The slab has 7 atomic layers, and was built at the bulk's r²SCAN+rVV10 lattice constants. Its lowest two layers are held, as is the underside's ending of H. The top's reconstruction and cover were chosen, and weren't tested against others. For this record DFT relaxed all but the 64 held atoms of the slab's 148 (SnGe₁₁₁PH₃₅), in a periodic cell of 16.00 by 16.00 Å at 90° (2.56 nm²) that is 25 Å high.", "dft": "Plane-wave PAW DFT in our DFT code, with a cutoff of 510 eV (around which the plane waves fade out), the single k-point (0.25, 0.25), Gaussian smearing of 0.02 eV and a dipole correction. Structures were converged on r²SCAN+rVV10's own forces, to 0.03 eV/Å unless a doubt says otherwise, by our optimiser, in which a learned potential only chooses the next point. Each energy is then a single point with a search for lower electronic states, magnetic ones included. The values in HSE06-D3(BJ), rev-vdW-DF2 and RPBE are such single points on r²SCAN+rVV10's structures, and not those methods' own minima or saddles. RPBE has no dispersion term, so can put a state that dispersion binds, as it does a large adsorbed molecule, far too high.", "search": "Paths were searched with the potential PET-MAD (PET-MAD-S 1.6, learned from r²SCAN without spin), with D3(BJ) added. From 10 choices of reacting atoms it relaxed 98 poses with the bonds half made, tried to climb from 18 of them to saddles, and drove the bonds from 10 other starts, and found 5 paths, repeats included. The choices were of these sorts: the group's H moves to a surface Ge atom that is two bonds from its site, and its P atom bonds to a surface Sn atom that is bonded to its site; the group's H moves to a surface Ge atom that is two bonds from its site, and its P atom bonds to a surface Ge atom that is two bonds from its site; the group's H moves to a surface Ge atom that is three or more bonds from its site, and its P atom bonds to a surface Sn atom that is bonded to its site; the group's H moves to a surface Ge atom that is three or more bonds from its site, and its P atom bonds to a surface Ge atom that is two bonds from its site. One of the lowest paths was then tried in DFT. Each saddle has a negative curvature in DFT, and was followed down on both sides. A lower path, or another reaction altogether, may exist.", "zero_point_terms": "They are harmonic, from the vibrations of 13 atoms at and around the reacting bonds, with all the others held. Each is for r²SCAN+rVV10's own states, and needn't suit a method whose value is between others.", "warnings": "The optimiser's points go through the program's interface for dynamics, which can warn of a trajectory's energy whenever the search jumps to an unrelated structure. A real change of electronic state at a given structure shows against its single point, and is then listed as a doubt."}, "known_errors": ["This sort of step missed our check against measurements. Against a barrier that we estimated from the measured lifetime of SiH₃ on Si(001) and an assumed prefactor, with zero-point terms added and the lowest of our mechanisms, r²SCAN+rVV10 was 0.34 eV too low (36% of its size). On the same structures the error was 0.34 eV (37%) in HSE06-D3(BJ), 0.53 eV (56%) in rev-vdW-DF2, 0.40 eV (43%) in RPBE.", "In 94 random steps of this kind, a second search with two to four times the tries found a path more than 0.1 eV lower, or one with no barrier, in 6, where barriers averaged 1.0 eV. Six slower ones hadn't ended, and neither search can find a mechanism that wasn't among its routes.", "On our structures, mostly of non-metals, VASP's single points repeated 133 of r²SCAN+rVV10's barriers to 0.008 eV on average (1% of their mean size), and 159 reaction energies to 0.012 eV (1%). A finer k-mesh moved such values by under 0.01 eV on average (under 1%), and by 0.17 eV at most.", "Energies are electronic ones, extrapolated to no smearing, with no zero-point, thermal or entropy terms and no spin–orbit coupling. They hold for this slab and coverage, and the slab's size wasn't varied for this case."], "reacting_bonds": {"site_and_mechanism": "the group's H moves to a surface Ge atom that is three or more bonds from its site, and its P atom bonds to a surface Sn atom that is bonded to its site", "bonds_to_form": ["H148–Ge8", "P146–Sn12"], "bonds_to_break": ["P146–H148"], "bonds_free_to_break_or_stay": ["Ge11–Sn12"]}, "outcome": "One saddle was found on the path.", "values": [{"quantity": "barrier", "definition": "The energy of the saddle less that of the surface before the step.", "eV": {"r²SCAN+rVV10": 2.38, "HSE06-D3(BJ)": 2.6, "rev-vdW-DF2": 2.15, "RPBE": 2.32}, "agreement": "The slab's 3 methods with dispersion span 0.45 eV, or 19% of r²SCAN+rVV10's value.", "zero_point_term_to_add_eV": {"r²SCAN+rVV10": -0.12}}, {"quantity": "reverse barrier", "definition": "The energy of the saddle less that of the path's end.", "eV": {"r²SCAN+rVV10": 2.32, "HSE06-D3(BJ)": 2.51, "rev-vdW-DF2": 2.06, "RPBE": 2.13}, "agreement": "The slab's 3 methods with dispersion span 0.45 eV, or 19% of r²SCAN+rVV10's value.", "zero_point_term_to_add_eV": {"r²SCAN+rVV10": -0.11}}, {"quantity": "reaction energy", "definition": "The energy of the path's end less that of the surface before the step. It's negative where the step releases energy. The product is the minimum in which this path ends, and may not be the lowest.", "eV": {"r²SCAN+rVV10": 0.05, "HSE06-D3(BJ)": 0.09, "rev-vdW-DF2": 0.09, "RPBE": 0.19}, "agreement": "The slab's 3 methods with dispersion agree on the sign, and span 0.04 eV. RPBE, without dispersion, has the same sign as r²SCAN+rVV10.", "zero_point_term_to_add_eV": {"r²SCAN+rVV10": -0.02}}], "rate_constants": {"about": "log₁₀ of rates in s⁻¹ over one saddle at one site, by harmonic transition-state theory. Each takes its method's energies, and r²SCAN+rVV10's quantum vibrations of the atoms that the zero-point terms cover, with those under 50 cm⁻¹ raised to that. The spread is that of the methods with dispersion. It isn't the whole error, since tunnelling, other paths, anharmonic motion and the other atoms' entropy are left out. None is given where a barrier is too low for the theory, or from a molecule that the method binds by under 3kT. They haven't been checked against measurements, and aren't rates of growth or etching.", "tables": [{"of": "From the surface before the step over the saddle.", "rates": [{"celsius": 300, "log10_per_second": {"r²SCAN+rVV10": -7.3, "HSE06-D3(BJ)": -9.3, "rev-vdW-DF2": -5.4, "RPBE": -6.8}, "spread_in_decades": 3.9}, {"celsius": 400, "log10_per_second": {"r²SCAN+rVV10": -4.4, "HSE06-D3(BJ)": -6.0, "rev-vdW-DF2": -2.7, "RPBE": -3.9}, "spread_in_decades": 3.3}, {"celsius": 500, "log10_per_second": {"r²SCAN+rVV10": -2.1, "HSE06-D3(BJ)": -3.6, "rev-vdW-DF2": -0.7, "RPBE": -1.8}, "spread_in_decades": 2.9}]}, {"of": "Backwards from the path's end over the saddle.", "rates": [{"celsius": 300, "log10_per_second": {"r²SCAN+rVV10": -6.2, "HSE06-D3(BJ)": -7.8, "rev-vdW-DF2": -3.9, "RPBE": -4.5}, "spread_in_decades": 3.9}, {"celsius": 400, "log10_per_second": {"r²SCAN+rVV10": -3.3, "HSE06-D3(BJ)": -4.7, "rev-vdW-DF2": -1.3, "RPBE": -1.8}, "spread_in_decades": 3.4}, {"celsius": 500, "log10_per_second": {"r²SCAN+rVV10": -1.1, "HSE06-D3(BJ)": -2.3, "rev-vdW-DF2": 0.6, "RPBE": 0.2}, "spread_in_decades": 2.9}]}]}, "notes": ["A separate search over sites and conformers found no product of this equation alone that lies more than 0.05 eV below this path's."], "states": {"about": "All of these are r²SCAN+rVV10's, unless a key names another method. An atom's number is its place in the cell, and a bonded neighbour is any atom within about 1.3 times the sum of the covalent radii, which at a saddle can be a mere contact. Energies count from the surface before the step, with any arriving gas far away. An imaginary wavenumber is from DFT's curvature along a direction that the optimiser's model gave, so its size is a lower limit. Stiff vibrations are the harmonic ones above 1300 cm⁻¹, of the atoms around the reacting bonds alone. Bader's charges are left out where their basins were doubtful, and on a slab with covalent bonds between like atoms, where their signs can mislead. Löwdin's are on another scale, and are too positive by the electrons that their orbitals miss, as their mean shows. A slab's gap and edges are those of the whole thin slab at its k-points, surface states and underside included, so they aren't the material's own. Those points omit Γ, so they can overstate even the slab's gap, and serve only to compare states. The dipole is the whole cell's, and is positive where its positive end is on top.", "in_order": [{"state": "the surface before the step", "is": "a minimum", "energy_eV": 0.0, "lengths_Å": {"H148–Ge8": 6.51, "P146–Sn12": 4.09, "P146–H148": 1.43, "Ge11–Sn12": 2.67}, "stiff_vibrations_per_cm": [1850, 2334, 2363], "bonded_neighbours_Å": {"Ge8": "Ge20 2.42, Ge24 2.43, Ge7 2.52", "Ge11": "P146 2.34, Ge23 2.46, Ge27 2.46, Sn12 2.67", "Sn12": "H145 1.72, Ge28 2.63, Ge24 2.63, Ge11 2.67", "P146": "H147 1.42, H148 1.43, Ge11 2.34", "H148": "P146 1.43"}, "loewdin_charges_e": {"Ge8": 0.21, "Ge11": 0.03, "Sn12": 0.35, "P146": 0.01, "H148": 0.03, "mean of all atoms": 0.03}, "gap_eV": {"r²SCAN+rVV10": 0.74, "HSE06-D3(BJ)": 1.1}, "band_edges_from_the_vacuum_eV": {"r²SCAN+rVV10": {"highest_filled": -5.15, "lowest_empty": -4.41}, "HSE06-D3(BJ)": {"highest_filled": -5.26, "lowest_empty": -4.16}}, "dipole_e_Å": -0.13}, {"state": "the path's start", "is": "a minimum", "energy_eV": 0.0, "lengths_Å": {"H148–Ge8": 5.14, "P146–Sn12": 4.07, "P146–H148": 1.42, "Ge11–Sn12": 2.67}}, {"state": "the saddle", "is": "a saddle", "energy_eV": 2.38, "lengths_Å": {"H148–Ge8": 1.86, "P146–Sn12": 2.93, "P146–H148": 1.88, "Ge11–Sn12": 2.91}, "angles_deg": {"P146–H148–Ge8": 141, "H148–P146–Sn12": 71, "Ge11–Sn12–P146": 47}, "imaginary_wavenumber_per_cm": 1021, "stiff_vibrations_per_cm": [1835, 1984], "bonded_neighbours_Å": {"Ge8": "H148 1.86, Ge24 2.44, Ge7 2.50, Ge20 2.56", "Ge11": "P146 2.32, Ge23 2.46, Ge27 2.57, Sn12 2.91", "Sn12": "H145 1.72, Ge24 2.59, Ge28 2.62, Ge11 2.91, P146 2.93", "P146": "H147 1.46, Ge11 2.32, Sn12 2.93", "H148": "Ge8 1.86"}, "loewdin_charges_e": {"Ge8": 0.08, "Ge11": 0.06, "Sn12": 0.39, "P146": 0.07, "H148": -0.05, "mean of all atoms": 0.03}, "gap_eV": {"r²SCAN+rVV10": 0.53, "HSE06-D3(BJ)": 0.84}, "dipole_e_Å": -0.15}, {"state": "the path's end", "is": "a minimum", "energy_eV": 0.05, "lengths_Å": {"H148–Ge8": 1.55, "P146–Sn12": 2.57, "P146–H148": 4.59, "Ge11–Sn12": 3.57}, "stiff_vibrations_per_cm": [1825, 2018, 2315], "bonded_neighbours_Å": {"Ge8": "H148 1.55, Ge24 2.45, Ge20 2.45, Ge7 2.58", "Ge11": "P146 2.28, Ge23 2.43, Ge27 2.43", "Sn12": "H145 1.73, P146 2.57, Ge28 2.61, Ge24 2.62", "P146": "H147 1.43, Ge11 2.28, Sn12 2.57", "H148": "Ge8 1.55"}, "loewdin_charges_e": {"Ge8": 0.06, "Ge11": 0.24, "Sn12": 0.43, "P146": -0.09, "H148": -0.03, "mean of all atoms": 0.03}, "gap_eV": {"r²SCAN+rVV10": 0.75, "HSE06-D3(BJ)": 1.1}, "dipole_e_Å": -0.15}]}, "structures": {"about": "Positions in Å of the reacting groups and the atoms that hold them, with the vacuum along +z. The slab is periodic in its plane, so two bonded atoms may be printed a cell apart. The minima and saddles are r²SCAN+rVV10's.", "the path's start": "Ge7 8.57 4.01 15.73; Ge8 10.95 3.91 14.92; Ge11 8.49 8.00 15.35; Sn12 11.15 8.00 15.54; Ge20 11.92 1.83 14.14; Ge23 8.09 5.90 14.12; Ge24 11.92 5.96 14.07; Ge27 8.10 10.10 14.12; Ge28 11.92 10.05 14.07; H145 11.83 8.00 17.12; P146 7.58 8.14 17.50; H147 6.24 8.01 17.03; H148 7.70 6.74 17.74", "the saddle": "Ge7 8.40 3.98 15.60; Ge8 10.88 4.18 15.32; Ge11 8.62 7.84 15.39; Sn12 11.53 8.00 15.36; Ge20 11.85 2.03 14.34; Ge23 8.09 5.87 14.01; Ge24 11.89 5.89 13.91; Ge27 8.19 10.09 14.23; Ge28 11.92 10.18 13.97; H145 12.49 8.04 16.79; P146 9.59 6.85 17.24; H147 8.77 5.67 17.05; H148 10.75 5.50 16.63", "the path's end": "Ge7 8.63 3.98 15.81; Ge8 11.18 3.95 15.38; Ge11 8.37 7.97 15.06; Sn12 11.89 8.03 15.58; Ge20 11.88 1.95 14.15; Ge23 8.04 5.76 14.12; Ge24 11.95 5.88 14.09; Ge27 8.06 10.17 14.09; Ge28 11.95 10.12 14.02; H145 13.11 8.11 16.80; P146 9.70 8.03 16.92; H147 9.72 6.61 17.06; H148 11.90 4.00 16.75"}, "run_times": ["relaxations with the learned potential PET-MAD and D3(BJ) (148 atoms): 52 s on 8 vCPUs (Intel Xeon).", "r²SCAN+rVV10 relaxation in our DFT code, with the learned potential PET-MAD choosing the steps, 14 runs (148 to 150 atoms): 108 to 1,510 s each on 16 vCPUs (AMD EPYC, AMD EPYC 9755, Intel Xeon).", "r²SCAN+rVV10 single point in our DFT code, with a search for lower electronic states, 13 runs (148 atoms): 269 to 1,089 s each on 16 vCPUs (AMD EPYC, AMD EPYC 9755, Intel Xeon).", "search for the step's paths with the learned potential PET-MAD and D3(BJ) (148 atoms): 2,496 s on 16 vCPUs (Intel Xeon).", "r²SCAN+rVV10 search for saddles and their ends in our DFT code, with the learned potential PET-MAD choosing the steps (148 atoms): 3,028 s on 16 vCPUs (AMD EPYC 9755).", "rev-vdW-DF2 single point in our DFT code, with a search for lower electronic states (148 atoms): 220 s on 16 vCPUs (AMD EPYC).", "RPBE single point in our DFT code, with a search for lower electronic states (148 atoms): 189 s on 16 vCPUs (Intel Xeon).", "a run of our DFT code that needed more memory, 2 runs (148 atoms): 602 to 735 s each on 16 vCPUs (AMD EPYC, Intel Xeon 6975P-C).", "HSE06-D3(BJ) single point in our DFT code, with a search for lower electronic states (148 atoms): 1,792 s on 32 vCPUs (Intel Xeon).", "rev-vdW-DF2 single points on 2 structures in our DFT code, with a search for lower electronic states (148 atoms): 973 s on 16 vCPUs (Intel Xeon).", "RPBE single points on 2 structures in our DFT code, with a search for lower electronic states (148 atoms): 376 s on 16 vCPUs (AMD EPYC).", "HSE06-D3(BJ) single points on 2 structures in our DFT code, with a search for lower electronic states (148 atoms): 5,102 s on 32 vCPUs (Intel Xeon).", "r²SCAN+rVV10 force constants by finite differences in our DFT code, 3 runs (148 atoms): 2,518 to 4,636 s each on 16 vCPUs (Intel Xeon).", "search for the lowest product with the learned potential PET-MAD and D3(BJ) (148 atoms): 317 s on 16 vCPUs (Intel Xeon)."]}